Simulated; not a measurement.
{"formula": "C6H10O5", "space_group": "P2_1", "property": "effective masses", "method": {"name": "r²SCAN+rVV10 without spin–orbit coupling or phonons, as the bare bands' conductivity masses, averaged over each edge's carriers at 300 K", "program": "The DFT code and BoltzTraP2 26.3.1"}, "notes": ["A carrier's mass is the harmonic mean over directions.", "The distance to the next band is the least at one k-point, among the states within 0.1 eV of the edge.", "Coordinates of k are in the reciprocal axes of the conventional cell.", "The remaining notes are on the crystal's structure and ground state.", "In a crystal of molecules, the gap in r²SCAN+rVV10 was typically 35 to 45% narrower than by G₀W₀ in our tests."], "values": {"electron_mass_mₑ": 11, "electron_masses_by_direction_mₑ": {"along b": 8.6, "at 8° from the normal to the ab plane": 8.7, "at 8° from a": 32}, "electron_density_of_states_mass_mₑ": 11, "effective_density_of_conduction_states_at_300_K_per_cm3": 8.7e+20, "conduction_bottom_at": "near k = (0.3, 0, 0)", "distance_to_the_next_conduction_band_eV": 0.0, "hole_mass_mₑ": 7.8, "hole_masses_by_direction_mₑ": {"at 19° from c": 4.4, "along b": 11, "at 19° from the normal to the bc plane": 17}, "hole_density_of_states_mass_mₑ": 8.8, "effective_density_of_valence_states_at_300_K_per_cm3": 6.6e+20, "valence_top_at": "zone-boundary point k = (0, 0, 0.5)", "distance_to_the_next_valence_band_eV": 0.0}, "structure": {"cell": {"a": 6.112, "b": 8.651, "c": 6.364, "beta": 92.49}, "sites": [["C", "2a", 0.01, 0, 0.4472], ["C", "2a", 0.0343, 0.6029, 0.7429], ["C", "2a", 0.1221, 0.0793, 0.6324], ["C", "2a", 0.2382, 0.5323, 0.8475], ["C", "2a", 0.3502, 0.4587, 0.6602], ["C", "2a", 0.3881, 0.6431, 0.9717], ["H", "2a", 0.0199, 0.1743, 0.6865], ["H", "2a", 0.0704, 0.7201, 0.691], ["H", "2a", 0.1036, 0.107, 0.1544], ["H", "2a", 0.0365, 0.9494, 0.8714], ["H", "2a", 0.1025, 0.8973, 0.407], ["H", "2a", 0.276, 0.1279, 0.5813], ["H", "2a", 0.305, 0.3552, 0.0447], ["H", "2a", 0.2961, 0.6978, 0.0957], ["H", "2a", 0.3716, 0.8348, 0.8045], ["H", "2a", 0.4766, 0.0775, 0.9549], ["O", "2a", 0.1723, 0.976, 0.8009], ["O", "2a", 0.1739, 0.4073, 0.9787], ["O", "2a", 0.2071, 0.4472, 0.4945], ["O", "2a", 0.4658, 0.9092, 0.342], ["O", "2a", 0.4827, 0.7554, 0.8397]], "relaxed_in": "r²SCAN+rVV10", "starting_structure": "a measured one from the Crystallography Open Database"}, "ground_state": {"method": "r²SCAN+rVV10", "program": "dft", "energy_above_hull_meV_per_atom": 202, "magnetic_order": "none"}, "notes_on_the_results": {"notes": ["The remaining notes are on the crystal's structure and ground state.", "Its volume ends 7% smaller than in the measured structure from which it began. The calculation leaves out thermal and zero-point expansion."], "on_the_method": {"known_error": "We have no test on crystals of molecules or on bands as narrow as its electrons' and holes', whose masses depend strongly on the functional, and whose real carriers often hop as small polarons."}}, "run_times": {"this_property": ["r²SCAN+rVV10 single point with band energies, 5 runs (42 atoms, 36 k-points): from 9 s (bands at 2 k-points) to 46 s (bands at 320 k-points) on 16 vCPUs (Intel Xeon), summing to 2.7 min.", "BoltzTraP2, band interpolation and Boltzmann transport (42 atoms, 6 bands, 304 irreducible k-points): 3 s on 4 vCPUs (AMD EPYC).", "Together these used 44 vCPU-minutes."]}}